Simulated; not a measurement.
{"formula": "ScHfInGa", "space_group": "P4mm", "property": "magnetic ground state among collinear orders", "method": {"name": "r²SCAN", "program": "dft", "known_error": "On metals with no moment on V to Ni or in an f shell in our tests, it told rightly whether a magnet has a net moment or is an antiferromagnet in 4 of 7, gave moments to 7 of 18 that have no magnetic order, and made weak magnets' moments several times too large. Its competing phases and elements may have used any of our builds. Put on one zero, their energies agreed within 0.13 meV per atom in nine of ten, but about one magnetic run in fifty ended in another state."}, "notes": ["The moments are spins alone, and a site's is that within a sphere whose radius is about 0.4 of its atom's shortest bond.", "The values with spin–orbit coupling rest on a further run, with no atom moved and the spins started along c. All the others leave it out.", "The polarisation is averaged over about 0.1 eV.", "r²SCAN can give a metal moments that are too large, or that the real one lacks, and can choose the wrong order."], "caution": "Some of these results are doubtful; see the notes after them.", "values": {"magnetic_order": "ferromagnetic", "kind_of_order_is_decided_in_this_method": false, "net_moment_μB_per_formula_unit": 0.6, "magnetisation_T": 0.088, "site_moments_μB": {"Sc": 0.36, "Hf": 0.04}, "spin_polarisation_at_fermi_level_percent": 27, "with_spin_orbit": {"sizes_of_spin_moments_μB": {"Sc": 0.36}, "net_spin_moment_μB_per_formula_unit": 0.6}, "without_it_on_the_same_k_points": {"sizes_of_spin_moments_μB": {"Sc": 0.36}, "net_spin_moment_μB_per_formula_unit": 0.6}, "list_of_orders": [{"order": "parallel spins", "energy_meV_per_magnetic_atom": 0}, {"order": "spins opposed in none of the Sc–Sc pairs at 3.06 Å and all at 8.52 Å", "energy_meV_per_magnetic_atom": 0.1}, {"order": "spins opposed in half of the Sc–Sc pairs at 3.06 Å and all at 8.52 Å", "energy_meV_per_magnetic_atom": 15.8}, {"order": "spins opposed in 1/4 of the Sc–Sc pairs at 3.06 Å and none at 8.52 Å", "energy_meV_per_magnetic_atom": 18.1}]}, "structure": {"cell": {"a": 3.068, "c": 8.496}, "sites": [["Sc", "1a", 0, 0, 0], ["Hf", "1a", 0, 0, 0.4566], ["In", "1b", 0.5, 0.5, 0.7264], ["Ga", "1b", 0.5, 0.5, 0.229]], "relaxed_in": "r²SCAN", "starting_structure": "a calculated one from the Alexandria database"}, "ground_state": {"method": "r²SCAN", "program": "dft", "energy_above_hull_meV_per_atom": 108}, "notes_on_the_results": {"notes": ["By their coarse meshes of k-points, the list's energies can be several meV off.", "The magnetic order is undecided, since the lowest states are too close to rank with confidence. One of them has opposed spins and no net moment, and the values are for another.", "This is the lowest state found from eight collinear starts. The list's distances and energies, per Sc, are from rougher runs with fewer k-points, on the structure relaxed from parallel spins. With the two compared states relaxed and with the full k-points, the best other state lies 0.2 meV per Sc higher. The list leaves out further states, from +19.2 up."]}}